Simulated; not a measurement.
{"formula": "SrIn2As2", "space_group": "P6_3/mmc", "property": "the elastic constants, and the bulk, shear and Young's moduli", "method": {"name": "small strains, starting from the crystal as relaxed in LAK", "program": "VASP 6.6.1", "run_in": "LAK", "as_run": ["VASP strained the relaxed crystal, in LAK."], "in_general": "The cell is strained slightly along each independent direction, its atoms are relaxed, and the elastic constants are read from the stresses, in the ground state's own method and magnetic order. The moduli are Hill's means for a dense polycrystal at 0 K. They say how a perfect crystal gives at first, and nothing of when it yields or breaks. Our DFT code, VASP or ABINIT gives the forces and stresses, and our own scripts fit the constants to them. Outside our DFT code they also relax the atoms, and they correct VASP's stress for its cutoff."}, "notes": ["VASP strained the relaxed crystal, in LAK."], "values": {"bulk_modulus_in_GPa": 47, "shear_modulus_in_GPa": 34, "Young's_modulus_in_GPa": 82}, "structure": {"cell": {"a": 4.322, "c": 18.552}, "sites": [["Sr", "2a", 0, 0, 0], ["In", "4f", "1/3", "2/3", 0.1728], ["As", "4f", "1/3", "2/3", 0.6084]], "relaxed_in": "LAK", "starting_structure": "a calculated one from the Materials Project"}, "notes_on_the_results": {"notes": ["Elastic constants in GPa (atoms relaxed under strains of about 1%, x along a and y in the plane of a and b): C₁₁ = 95.1, C₁₂ = 23.9, C₁₃ = 25.8, C₃₃ = 86.4, C₄₄ = 33.4.", "A polycrystal, by Hill's mean: bulk modulus 47.5 GPa, shear modulus 33.9 GPa, Young's modulus 82.1 GPa, Poisson's ratio 0.21."]}, "run_times": {"this_calculation": ["The learned potential PET-OMat, finite-difference Hessian to precondition DFT's relaxation, 4 runs (10 atoms): 7 to 8 s each on 4 vCPUs (Intel Xeon), summing to 29 s.", "VASP, LAK relaxation in a fixed cell for the elastic constants, 2 runs (10 atoms, 676 k-points, 3 steps): 13 to 21 min each on 16 vCPUs (AMD EPYC).", "VASP, LAK relaxation in a fixed cell for the elastic constants, 2 runs (10 atoms, 676 k-points): 73 min (6 steps) and 85 min (8 steps) on 32 vCPUs (AMD EPYC).", "Together these used 94 vCPU-hours."]}}